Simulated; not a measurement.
{"series": "Crystals in Immm with 2 Al, 1+2 Sr and 2 X in the primitive cell: Hall coefficients", "what_changes": "the element X, and at times its site or the structure's type", "about": "These values are gathered from the members' own records, and the series may have further members that aren't given here. A pair of members is compared in the methods that have both. The methods disagree on it if two put it in opposite orders, each by more than any stated margin, and it's otherwise too close to tell if one is within that margin. Signs are counted likewise. A percentage is null where the mean size is within the margin. Agreement between methods doesn't show that they're right.", "quantities": [{"quantity": "the mean weak-field Hall coefficient at 295 K, for equal mean free paths, in 1e-10 m³/C", "methods_and_checks": ["Plane-wave PAW DFT, on perfect crystals at zero pressure, some of which may really be disordered, or stable only at another pressure or temperature. The main method is r²SCAN. Every method takes the main one's 0 K lattice. The transport is semiclassical, and the scattering isn't calculated: all states are assumed to have equal paths. The mean is a third of the Hall tensor's trace, and is negative for electrons. Our Hall coefficients missed their lab check, which was fixed beforehand for equal paths. In 15 nonmagnetic compounds at room temperature, two of them silicides and none an aluminide, the main method's differed from the measured ones by a median 59%, with one sign wrong, and 5 of 14 elements' signs were wrong too. For equal times the compounds' differed by 57%, with no sign wrong. With the phonons' own scattering they differed by 39%, with no sign wrong, in the 14 that gave a value. Most of the measurements are of films or were read off figures, and three doubtful ones were left out. Other studies of three of our worst misses, which we looked for only afterwards, differ from those used by up to tenfold and lie nearer to ours, so these figures may overstate our errors up to twofold."], "members": [{"member": "Sr3Al2Si2 (Immm)", "note": "For a field along at least one axis, the Hall coefficient's sign depends on the scattering. In r²SCAN its ρλ differs 18-fold between directions, so a polycrystal's Hall coefficient can lie far from this mean. In LAK it conducts so poorly in some direction that the Hall components with the current or the Hall voltage along it, and so their mean, may be numerically unsure. In LAK the Hall tensor's terms change sharply with energy, which our row of energies may not resolve, so at 295 K it may be 10% off or more.", "r²SCAN": 1.22, "PBEsol": -3.75, "LAK": 1.04, "HSE06": 0.751, "r²SCAN with spin–orbit coupling": 1.23}, {"member": "Sr3Al2Ge2 (Immm)", "note": "In r²SCAN its ρλ differs 18-fold between directions, so a polycrystal's Hall coefficient can lie far from this mean. In LAK and HSE06 the Hall tensor's terms change sharply with energy, which our row of energies may not resolve, so at 295 K it may be 10% off or more.", "r²SCAN": 2.1, "PBEsol": -2.99, "LAK": 1.28, "HSE06": 1.12, "r²SCAN with spin–orbit coupling": 2.1}, {"member": "Sr3Al2Sn2 (Immm)", "note": "For a field along at least one axis, the Hall coefficient's sign depends on the scattering. In r²SCAN its bands' parts of the mean Hall coefficient for equal paths nearly cancel, so unequal scattering could change even its sign. In r²SCAN its ρλ differs 11-fold between directions, so a polycrystal's Hall coefficient can lie far from this mean. In LAK and HSE06 the Hall tensor's terms change sharply with energy, which our row of energies may not resolve, so at 295 K it may be 10% off or more.", "r²SCAN": 0.175, "PBEsol": -0.915, "LAK": -1.45, "HSE06": -1.19, "r²SCAN with spin–orbit coupling": 0.182}], "agreement": {"margin": 0.05, "all methods": {"on_each_member's_sign": {"agree": 0, "disagree": 3}, "on_each_pair's_order": {"agree": 1, "disagree": 2}}, "PBEsol against r²SCAN": {"on_each_member's_sign": {"agree": 0, "disagree": 3}, "on_each_pair's_order": {"agree": 1, "disagree": 2}, "mean_difference": -3.72, "mean_absolute_difference_as_percent_of_the_mean_size": 319.0, "mean_absolute_difference_in_changes_between_members_as_percent_of_their_mean_size": 207.8}, "LAK against r²SCAN": {"on_each_member's_sign": {"agree": 2, "disagree": 1}, "on_each_pair's_order": {"agree": 3, "disagree": 0}, "mean_difference": -0.875, "mean_absolute_difference_as_percent_of_the_mean_size": 75.1, "mean_absolute_difference_in_changes_between_members_as_percent_of_their_mean_size": 75.1}, "HSE06 against r²SCAN": {"on_each_member's_sign": {"agree": 2, "disagree": 1}, "on_each_pair's_order": {"agree": 3, "disagree": 0}, "mean_difference": -0.938, "mean_absolute_difference_as_percent_of_the_mean_size": 80.5, "mean_absolute_difference_in_changes_between_members_as_percent_of_their_mean_size": 46.5}, "r²SCAN with spin–orbit coupling against r²SCAN": {"on_each_member's_sign": {"agree": 3, "disagree": 0}, "on_each_pair's_order": {"agree": 3, "disagree": 0}, "mean_difference": 0.00567, "mean_absolute_difference_as_percent_of_the_mean_size": 0.5, "mean_absolute_difference_in_changes_between_members_as_percent_of_their_mean_size": 0.5}}}, {"quantity": "the mean weak-field Hall coefficient at 295 K, for equal relaxation times, in 1e-10 m³/C", "methods_and_checks": ["Plane-wave PAW DFT, on perfect crystals at zero pressure, some of which may really be disordered, or stable only at another pressure or temperature. The main method is r²SCAN. Every method takes the main one's 0 K lattice. The transport is semiclassical, and the scattering isn't calculated: all states are assumed to have equal times. The mean is a third of the Hall tensor's trace, and is negative for electrons. Our Hall coefficients missed their lab check, which was fixed beforehand for equal paths. In 15 nonmagnetic compounds at room temperature, two of them silicides and none an aluminide, the main method's differed from the measured ones by a median 59%, with one sign wrong, and 5 of 14 elements' signs were wrong too. For equal times the compounds' differed by 57%, with no sign wrong. With the phonons' own scattering they differed by 39%, with no sign wrong, in the 14 that gave a value. Most of the measurements are of films or were read off figures, and three doubtful ones were left out. Other studies of three of our worst misses, which we looked for only afterwards, differ from those used by up to tenfold and lie nearer to ours, so these figures may overstate our errors up to twofold."], "members": [{"member": "Sr3Al2Si2 (Immm)", "note": "For a field along at least one axis, the Hall coefficient's sign depends on the scattering. In r²SCAN its ρλ differs 18-fold between directions, so a polycrystal's Hall coefficient can lie far from this mean. In LAK it conducts so poorly in some direction that the Hall components with the current or the Hall voltage along it, and so their mean, may be numerically unsure. In LAK the Hall tensor's terms change sharply with energy, which our row of energies may not resolve, so at 295 K it may be 10% off or more.", "r²SCAN": 4.86, "PBEsol": 1.84, "LAK": 6.04, "HSE06": 4.19, "r²SCAN with spin–orbit coupling": 4.86}, {"member": "Sr3Al2Ge2 (Immm)", "note": "In r²SCAN its ρλ differs 18-fold between directions, so a polycrystal's Hall coefficient can lie far from this mean. In LAK and HSE06 the Hall tensor's terms change sharply with energy, which our row of energies may not resolve, so at 295 K it may be 10% off or more.", "r²SCAN": 4.8, "PBEsol": 2.36, "LAK": 6.11, "HSE06": 4.14, "r²SCAN with spin–orbit coupling": 4.79}, {"member": "Sr3Al2Sn2 (Immm)", "note": "For a field along at least one axis, the Hall coefficient's sign depends on the scattering. In r²SCAN its bands' parts of the mean Hall coefficient for equal paths nearly cancel, so unequal scattering could change even its sign. In r²SCAN its ρλ differs 11-fold between directions, so a polycrystal's Hall coefficient can lie far from this mean. In LAK and HSE06 the Hall tensor's terms change sharply with energy, which our row of energies may not resolve, so at 295 K it may be 10% off or more.", "r²SCAN": 3.22, "PBEsol": 1.67, "LAK": 4.72, "HSE06": 2.6, "r²SCAN with spin–orbit coupling": 3.16}], "agreement": {"margin": 0.05, "all methods": {"on_each_member's_sign": {"agree": 3, "disagree": 0}, "on_each_pair's_order": {"agree": 2, "disagree": 1}}, "PBEsol against r²SCAN": {"on_each_member's_sign": {"agree": 3, "disagree": 0}, "on_each_pair's_order": {"agree": 2, "disagree": 1}, "mean_difference": -2.34, "mean_absolute_difference_as_percent_of_the_mean_size": 54.4, "mean_absolute_difference_in_changes_between_members_as_percent_of_their_mean_size": 89.6}, "LAK against r²SCAN": {"on_each_member's_sign": {"agree": 3, "disagree": 0}, "on_each_pair's_order": {"agree": 2, "disagree": 1}, "mean_difference": 1.33, "mean_absolute_difference_as_percent_of_the_mean_size": 31.0, "mean_absolute_difference_in_changes_between_members_as_percent_of_their_mean_size": 19.5}, "HSE06 against r²SCAN": {"on_each_member's_sign": {"agree": 3, "disagree": 0}, "on_each_pair's_order": {"agree": 2, "disagree": 0, "too_close_to_tell": 1}, "mean_difference": -0.65, "mean_absolute_difference_as_percent_of_the_mean_size": 15.1, "mean_absolute_difference_in_changes_between_members_as_percent_of_their_mean_size": 3.0}, "r²SCAN with spin–orbit coupling against r²SCAN": {"on_each_member's_sign": {"agree": 3, "disagree": 0}, "on_each_pair's_order": {"agree": 3, "disagree": 0}, "mean_difference": -0.0233, "mean_absolute_difference_as_percent_of_the_mean_size": 0.5, "mean_absolute_difference_in_changes_between_members_as_percent_of_their_mean_size": 3.7}}}, {"quantity": "the transverse magnetoresistance at 295 K, in 10 T and for a path of 10 nm, in %", "methods_and_checks": ["Plane-wave PAW DFT, on perfect crystals at zero pressure, some of which may really be disordered, or stable only at another pressure or temperature. The main method is r²SCAN. Every method takes the main one's 0 K lattice. The transport is semiclassical, and the scattering isn't calculated: all states are assumed to have equal paths. It's a mean over three axes at right angles, and has no lab check."], "members": [{"member": "Sr3Al2Si2 (Immm)", "r²SCAN": 0.55, "PBEsol": 0.72, "LAK": 0.55, "HSE06": 0.56, "r²SCAN with spin–orbit coupling": 0.55}, {"member": "Sr3Al2Ge2 (Immm)", "r²SCAN": 0.51, "PBEsol": 0.75, "LAK": 0.57, "HSE06": 0.57, "r²SCAN with spin–orbit coupling": 0.51}, {"member": "Sr3Al2Sn2 (Immm)", "r²SCAN": 0.64, "PBEsol": 0.74, "LAK": 0.69, "HSE06": 0.69, "r²SCAN with spin–orbit coupling": 0.64}], "agreement": {"margin": 0.01, "all methods": {"on_each_member's_sign": {"agree": 3, "disagree": 0}, "on_each_pair's_order": {"agree": 1, "disagree": 1, "too_close_to_tell": 1}}, "PBEsol against r²SCAN": {"on_each_member's_sign": {"agree": 3, "disagree": 0}, "on_each_pair's_order": {"agree": 1, "disagree": 1, "too_close_to_tell": 1}, "mean_difference": 0.17, "mean_absolute_difference_as_percent_of_the_mean_size": 30.0, "mean_absolute_difference_in_changes_between_members_as_percent_of_their_mean_size": 107.7}, "LAK against r²SCAN": {"on_each_member's_sign": {"agree": 3, "disagree": 0}, "on_each_pair's_order": {"agree": 2, "disagree": 1}, "mean_difference": 0.0367, "mean_absolute_difference_as_percent_of_the_mean_size": 6.5, "mean_absolute_difference_in_changes_between_members_as_percent_of_their_mean_size": 46.2}, "HSE06 against r²SCAN": {"on_each_member's_sign": {"agree": 3, "disagree": 0}, "on_each_pair's_order": {"agree": 2, "disagree": 0, "too_close_to_tell": 1}, "mean_difference": 0.04, "mean_absolute_difference_as_percent_of_the_mean_size": 7.1, "mean_absolute_difference_in_changes_between_members_as_percent_of_their_mean_size": 38.5}, "r²SCAN with spin–orbit coupling against r²SCAN": {"on_each_member's_sign": {"agree": 3, "disagree": 0}, "on_each_pair's_order": {"agree": 3, "disagree": 0}, "mean_difference": 0.0, "mean_absolute_difference_as_percent_of_the_mean_size": 0.0, "mean_absolute_difference_in_changes_between_members_as_percent_of_their_mean_size": 0.0}}}]}